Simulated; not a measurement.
{"formula": "Mg2ZrRh", "space_group": "I4/mmm", "property": "relaxed structure and formation energy", "method": {"name": "r²SCAN", "program": "dft", "known_error": "On alloys and other crystals with few anions or none in our tests, it missed measured formation enthalpies by 0.05 eV per atom and volumes by 1.5% on average. Its competing phases and elements may have used any of our builds. Put on one zero, their energies agreed within 0.13 meV per atom in nine of ten, but about one magnetic run in fifty ended in another state."}, "notes": ["DFT took every step of the relaxation. No distortion of lower symmetry was looked for, except any that an order of spins or orbitals brings, so the crystal may be unstable against one.", "The hull is built from a list of measured and predicted phases of these elements, in the same method. Most of those were relaxed by a learned potential and then loosely by DFT, which in a few left the potential's cell as it was.", "In our tests the cohesive energies of 22 transition metals missed by 0.4 eV per atom on average, and a compound carries its elements' errors in proportion.", "The states at the Fermi level are averaged over about 0.1 eV.", "A label such as Mg1 counts that element's sites, in the structure's order.", "The formation energy is relative to hcp Mg, ω-Zr (lower in r²SCAN than its usual form) and fcc Rh.", "Our list of phases has no other structure of this formula, so none was compared."], "caution": "Some of these results are doubtful; see the notes after them.", "structure": {"cell": {"a": 4.331, "c": 16.602}, "sites": [["Mg", "4c", 0, 0.5, 0], ["Mg", "4e", 0, 0, 0.1443], ["Zr", "4e", 0, 0, 0.3508], ["Rh", "4d", 0, 0.5, 0.25]], "relaxed_in": "r²SCAN", "before_relaxation": {"source": "a calculated one from the Alexandria database", "space_group": "I4/mmm", "cell": {"a": 4.349, "c": 16.649}, "sites": [["Mg", "4c", 0, 0.5, 0], ["Mg", "4e", 0, 0, 0.1438], ["Zr", "4e", 0, 0, 0.3523], ["Rh", "4d", 0, 0.5, 0.25]]}}, "values": {"formation_energy_eV_per_atom": -0.377, "energy_above_hull_meV_per_atom": 59, "cohesive_energy_eV_per_atom": 4.02, "band_gap_eV": 0.0, "states_at_fermi_level_per_eV_per_atom": 0.47, "unenhanced_sommerfeld_coefficient_mJ_per_K2_per_mol_of_atoms": 1.11, "density_g_per_cm3": 5.18, "volume_Å3_per_atom": 19.47, "magnetic_order": "none", "dimensions_of_bonding": 3, "is_polar": false, "nearest_neighbours_Å": {"Zr–Rh": 2.74, "Mg–Rh": 2.79, "Mg–Mg": 3.06}, "neighbours": {"Mg1": "8 Mg (4 at 3.06 and 4 at 3.23 Å) and 4 Zr at 3.29 Å [cuboctahedron]", "Mg2": "4 Rh at 2.79 Å, 4 Zr at 3.06 Å and 4 Mg at 3.23 Å", "Zr": "4 Rh at 2.74 Å and 8 Mg (4 at 3.06 and 4 at 3.29 Å)", "Rh": "4 Zr at 2.74 Å, 4 Mg at 2.79 Å and 4 Rh at 3.06 Å [distorted cuboctahedron]"}, "lowest_mixture_of_other_formulas": [{"formula": "MgZrRh", "space_group": "Pnma", "share_of_atoms": 0.75, "formation_energy_eV_per_atom": -0.582, "structure_is_by_analogy": true}, {"formula": "Mg", "share_of_atoms": 0.25}], "energy_above_that_mixture_meV_per_atom": 59}, "notes_on_the_results": {"notes": ["Started from a learned potential's guess instead, DFT relaxes the crystal into another form, which isn't clearly lower.", "No lower state came from starting with parallel or opposed spins."]}, "run_times": {"relaxation_and_ground_state": ["The learned potential PET-MAD, first guess at the structure, which DFT may not use (8 atoms): 12 s on 4 vCPUs (Intel Xeon).", "r²SCAN single point, 21 runs: from 6 s (8 atoms, 243 k-points, light settings) to 59 s (16 atoms, 128 k-points, spin-polarised, light settings) on 4 vCPUs (Intel Xeon), summing to 7.0 min.", "r²SCAN single point, 7 runs (16 atoms, spin-polarised): from 6 s (128 k-points, light settings) to 43 s (288 k-points) on 16 vCPUs, summing to 98 s.", "r²SCAN relaxation, 5 runs: from 6 s (8 atoms, 576 k-points, 6 steps) to 35 s (16 atoms, 288 k-points, 5 steps) on 16 vCPUs, summing to 79 s.", "r²SCAN relaxation, 2 runs (8 atoms): 13 s (243 k-points, 5 steps) and 15 s (100 k-points, 4 steps) on 4 vCPUs (Intel Xeon).", "r²SCAN single point with band energies (8 atoms, 400 k-points, bands at 157 k-points): 4 s on 16 vCPUs (AMD EPYC).", "Together these used 79 vCPU-minutes."]}}